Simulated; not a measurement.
{"film": "amorphous In–Ga–Zn oxide (In:Ga:Zn = 1:3:2)", "defect": "an oxygen vacancy", "method": "Plane-wave PAW DFT in VASP 6.6.1, with the potentials In_d, Ga_d_GW, Zn, O and H, at 450 eV, in a periodic amorphous cell of about 72 metal atoms, made self-consistent at the one k-point (¼, ¼, ¼). Each run begins with a rough one in PBEsol, which in a charged cell gives a BRMIX warning, as it starts from neutral atoms. Every run is a single point at a structure that r²SCAN relaxed in our DFT code, in a cell that a learned potential had quenched. A defect's structure is a minimum from a search about one site. It needn't be the lowest there, nor its charge the stable one. The cell has one defect for about 100 O, and a uniform background cancels any charge. Its O are matched to the perfect film's by the least movement, which also names any vacant site, and a distance from the defect is from the nearest of that site and its H. r²SCAN and LAK are meta-GGAs, and HSE06 is a screened hybrid. A shift is a core electron's binding energy, as XPS sees it, less its element's mean in the perfect cell. An initial-state shift has no hole, and is that of the depth of r²SCAN's 1s level, for the metals too. A shift with the hole comes from the cost in total energy of taking an electron from one atom's O 1s, In 3d, Ga 2p or Zn 2p shell and out of the cell, while the valence electrons relax, without spin, and the atoms and the other core electrons are held. That cost less the 1s level's depth is set against its mean over eight O, or two atoms of that metal, drawn at random from the perfect cell, and the difference is added to the initial-state shift. A defect's cell is aligned with the perfect one on the levels of the half of the atoms that lie furthest from the defect. The atoms described are any hydroxyl's O, the nearest metal to any H on metal and, where electrons are trapped, the nearby metal or pair of metals whose spheres gain most s electrons in r²SCAN. Beside an H, those must also match the metals that hold the electrons in our DFT code. If that leaves no O or no metal, the most changed one is added, which is that within 4 Å whose 1s level the defect moves most, up or down. In, Ga and Zn count as bonded to O within 2.65, 2.35 and 2.5 Å, and to H within 2.45, 2.2 and 2.25, and H to O within 1.3.", "film's_making": "The film is modelled by 8 cubic, periodic and stoichiometric cells of 168 atoms, with no surface and no hydrogen of their own. A learned potential cooled each from a melt, at 10 K/ps from 1,900 to 700 K, at no pressure. r²SCAN relaxed the cells to zero pressure, though a cube keeps a shear stress of about 1 GPa, and aged them: it put a vacancy (neutral, and +2) or a proton at each O, or a hydride beside each metal atom, relaxed, undid that and relaxed again, and kept any form that was over 0.04 eV lower with no O–O or metal–metal bond. A wider search can still find lower ones. A sputtered or ALD film isn't made so, and its structure may differ.", "known_errors": "An initial-state shift can have the wrong sign beside a defect: in our first 450 or so defects, r²SCAN's hole added 0.4 to 1.0 eV at a hydroxyl, and took 0.3 to 1.0 eV from a metal with trapped electrons, 0.2 ± 0.1 from a hydride's metal and 0.1 ± 0.2 from an O beside a vacancy. Beside a charged defect that was alone, with no free carriers, the shifts would be roughly 0.2 eV higher for each positive charge and lower for each negative one, which can be 100% of them, and that isn't added. The few drawn atoms leave the zero of the shifts with a hole unsure by about 0.04 eV, or 8% of a shift of 0.5 eV. In five defects' cells, a cutoff of 600 eV or four k-points moved r²SCAN's shifts by at most 0.01 eV, or 2% of their mean size. Between gases, such shifts were within about 5% of those of PySCF with all electrons, though each metal had only two or three gases. No larger cell was tried, and no second code has repeated a film.", "lab_check": "Against hydroxyls' measured O 1s shifts in eight crystalline hydroxides and oxyhydroxides, r²SCAN's were 14% (0.16 eV) off on average, mostly too small, which passes our bar of 25%. LAK's and HSE06's were 12% off. In amorphous InGaZnO₄, ZnGa₂O₄ and ZnAl₂O₄, seven separations of O 1s from a metal's line, less the same in that metal's own oxide, were 92% (0.23 eV) off in r²SCAN, which misses that bar, though the sources themselves scatter by 0.1 to 0.3 eV. The shifts of metal–metal bonds in GaSe and InSe had the right sign and were 33% too small, but are too few for a test. No shift at a vacancy or a hydride was checked.", "series": "XPS shifts: oxygen vacancies in amorphous In–Ga–Zn oxide (In:Ga:Zn = 1:3:2)", "cell": {"name": "cell 1, site 145", "atoms_with_no_defect": "In12 Ga36 Zn24 O96", "side_Å": 12.82, "film's_density_g/cm³": 5.48}, "charge": "0", "metals_about_the_vacant_site_in_the_perfect_film": "In2Ga", "atoms_within_4_Å_of_the_defect_or_described_below,_by_their_numbers_in_this_cell,_xyz_in_Å": "the vacant site: 0.00 0.00 0.00; Ga 39: 0.43 -0.25 -1.51; In 3: 1.39 0.15 0.98; In 10: -1.07 -1.78 0.80; O 81: -0.51 -0.20 2.16; O 126: -1.20 0.11 -2.31; Zn 56: -1.17 1.68 1.76; Ga 43: -2.48 0.54 -1.03; O 97: 1.18 -1.95 1.54; O 86: -2.28 1.74 0.28; O 111: 1.56 0.89 -2.40; O 143: 1.03 -1.91 -2.13; O 78: -2.87 -1.14 -0.34; O 76: 2.58 1.77 0.53; O 130: 0.36 2.80 2.06; O 104: -0.81 -3.47 -0.40; Ga 20: 0.70 -1.25 3.35; Zn 61: 1.40 3.36 0.55; O 149: 0.40 3.68 -1.04; O 92: 2.40 -0.04 3.02; Ga 42: 0.69 -3.62 -1.44; Zn 69: 3.38 1.06 -1.82", "about_this_form": ["A wider search in r²SCAN has since found a lower form at this site and charge."], "atoms": [{"line": "O 1s of atom 130", "is": "the most changed O within 4 Å", "neighbours_(and_how_many_O_each_metal_has)": "Ga at 1.83 Å (4 O), Zn at 1.92 Å (4 O), Zn at 1.92 Å (4 O)", "from_the_defect_Å": 3.5, "in_the_perfect_film": "Ga at 1.93 Å (4 O), Zn at 1.99 Å (4 O), Zn at 2.01 Å (4 O), In at 2.32 Å (5 O)", "moved_from_there_Å": 0.44, "initial-state_shift_in_r²SCAN_eV": -0.37, "of_which_the_change_from_the_perfect_film_eV": -0.96, "shift_with_the_hole_eV": {"r²SCAN": -0.32, "LAK": -0.34, "HSE06": -0.35}}, {"line": "In 3d of atom 3", "is": "a metal with a share of the trapped electrons", "neighbours": "O at 2.07, 2.18, 2.26 and 2.29 Å; nearest metal Ga at 2.70 Å", "from_the_defect_Å": 1.71, "in_the_perfect_film": "O at 2.06, 2.10, 2.12, 2.16 and 2.32 Å; nearest metal Zn at 2.96 Å", "moved_from_there_Å": 0.57, "s_electrons_gained_in_r²SCAN": 0.08, "initial-state_shift_in_r²SCAN_eV": 0.56, "of_which_the_change_from_the_perfect_film_eV": 0.16, "shift_with_the_hole_eV": {"r²SCAN": 0.07, "LAK": 0.1, "HSE06": 0.05}}, {"line": "Ga 2p of atom 39", "is": "a metal with a share of the trapped electrons", "neighbours": "O at 1.84, 1.85 and 1.87 Å; nearest metal In at 2.70 Å", "from_the_defect_Å": 1.59, "in_the_perfect_film": "O at 1.80, 1.82, 1.83 and 1.84 Å; nearest metal Ga at 3.04 Å", "moved_from_there_Å": 0.29, "s_electrons_gained_in_r²SCAN": 0.08, "initial-state_shift_in_r²SCAN_eV": -0.03, "of_which_the_change_from_the_perfect_film_eV": 0.18, "shift_with_the_hole_eV": {"r²SCAN": -0.58, "LAK": -0.62, "HSE06": -0.61}}], "other_atoms_within_4_Å": {"columns": "the atom (and its neighbours), its distance from the defect in Å, its initial-state shift in r²SCAN, and the change in that from the perfect film, in eV", "rows": ["In 10 (5 O) 2.23 0.47 0.37", "O 81 (In2GaZn, was InGaZn2) 2.23 0.14 0.15", "O 126 (Ga2Zn) 2.61 0.08 -0.08", "Zn 56 (4 O) 2.70 -0.14 -0.32", "Ga 43 (4 O) 2.74 -0.18 -0.07", "O 97 (In2GaZn, was InGaZn) 2.75 -0.27 -0.33", "O 86 (GaZn2) 2.89 -0.46 -0.04", "O 111 (InGaZn) 3.00 -0.30 -0.23", "O 143 (Ga3) 3.05 0.16 -0.20", "O 78 (InGa2) 3.11 0.23 0.08", "O 76 (InGaZn, was InGaZn2) 3.18 0.00 -0.26", "O 104 (In2Ga) 3.59 0.18 -0.01", "Ga 20 (5 O, was 4 O) 3.64 0.36 0.14", "Zn 61 (4 O) 3.68 -0.65 -0.48", "O 149 (In2Zn) 3.84 -1.11 -0.16", "O 92 (InGa2Zn, was InGaZn) 3.86 0.40 0.58", "Ga 42 (4 O) 3.95 0.02 -0.09", "Zn 69 (4 O, was 5 O) 3.99 -0.49 0.15"]}, "initial-state_shifts_in_r²SCAN_of_the_cell's_95_O": {"mean_change_from_the_perfect_film_of_the_12_within_4_Å_eV": -0.12, "greatest_eV": {"here": 0.76, "at_the_same_sites_in_the_perfect_film": 0.8}, "number_over_+0.8_eV": {"here": 0, "at_the_same_sites_in_the_perfect_film": 0}}, "mean_seconds_for_one_hole_on_16_vCPUs,_with_the_last_two_starting_from_r²SCAN's_orbitals": {"the start in PBEsol": 262, "r²SCAN": 436, "LAK": 429, "HSE06": 2472}, "run_times": ["r²SCAN ground state, with core levels and field gradients, in VASP, 2 runs (167 to 168 atoms): 534 to 764 s each on 16 vCPUs (AMD EPYC, Intel Xeon).", "single points with a core hole in r²SCAN, then LAK, then HSE06, in VASP, 3 runs (167 atoms): 3,545 to 3,693 s each on 16 vCPUs (AMD EPYC, Intel Xeon).", "LAK ground state, with core levels and field gradients, in VASP (167 atoms): 677 s on 16 vCPUs (Intel Xeon).", "HSE06 ground state, with core levels and field gradients, in VASP (167 atoms): 4,065 s on 16 vCPUs (Intel Xeon)."]}